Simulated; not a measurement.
{"formula": "Eu2Ta2O7", "space_group": "Cmcm", "property": "magnetic ground state among collinear orders", "method": {"name": "r²SCAN", "program": "dft", "known_error": "On compounds whose moments are Eu's in our tests, it told rightly whether a magnet has a net moment or is an antiferromagnet in 40 of 65, gave a net moment to 25 of the 51 antiferromagnets, and gave moments to all 6 that have no magnetic order. Its competing phases and elements may have used one too. Put on one zero, their energies agreed within 0.13 meV per atom in nine of ten, but about one magnetic run in fifty ended in another state."}, "notes": ["The moments are spins alone, and a site's is that within a sphere whose radius is about 0.4 of its atom's shortest bond.", "A label such as Eu1 counts that element's sites, in the structure's order.", "The values with spin–orbit coupling rest on a further run, with no atom moved and the spins started along c. All the others leave it out.", "The polarisation is averaged over about 0.1 eV.", "r²SCAN can make the volume of a compound of divalent Eu 5% too small.", "r²SCAN can choose the wrong magnetic order in a metal."], "caution": "Some of these results are doubtful; see the notes after them.", "values": {"magnetic_order": "ferromagnetic", "kind_of_order_is_decided_in_this_method": false, "net_moment_μB_per_formula_unit": 13.79, "magnetisation_T": 1.06, "site_moments_μB": {"Eu1": 6.59, "Eu2": 6.73}, "spin_polarisation_at_fermi_level_percent": 72, "with_spin_orbit": {"sizes_of_spin_moments_μB": {"Eu": {"from": 6.56, "to": 6.69}}, "net_spin_moment_μB_per_formula_unit": 13.71}, "without_it_on_the_same_k_points": {"sizes_of_spin_moments_μB": {"Eu": {"from": 6.59, "to": 6.73}}, "net_spin_moment_μB_per_formula_unit": 13.77}, "list_of_orders": [{"order": "parallel spins", "energy_meV_per_magnetic_atom": 0}, {"order": "spins opposed in all of the Eu1–Eu1 pairs at 3.93 Å, half of the Eu1–Eu2 pairs at 5.18 Å and none of the Eu2–Eu2 pairs at 5.73 Å", "energy_meV_per_magnetic_atom": 0.1}, {"order": "spins opposed in none of the Eu1–Eu1 pairs at 3.93 Å, all of the Eu1–Eu2 pairs at 5.18 Å and none of the Eu2–Eu2 pairs at 5.73 Å", "energy_meV_per_magnetic_atom": 0.3}]}, "structure": {"cell": {"a": 3.969, "b": 27.15, "c": 5.643}, "sites": [["Eu", "4c", 0, 0.2845, 0.25], ["Eu", "4c", 0, 0.5555, 0.25], ["Ta", "4c", 0, 0.1593, 0.25], ["Ta", "4c", 0, 0.9457, 0.25], ["O", "4a", 0, 0, 0], ["O", "4c", 0, 0.4516, 0.25], ["O", "4c", 0, 0.6517, 0.25], ["O", "8f", 0, 0.1001, 0.0124], ["O", "8f", 0, 0.2079, 0.0082]], "relaxed_in": "r²SCAN", "starting_structure": "a measured one from the Crystallography Open Database"}, "ground_state": {"method": "r²SCAN", "program": "dft", "energy_above_hull_meV_per_atom": 0}, "notes_on_the_results": {"notes": ["By their coarse meshes of k-points, the list's energies can be several meV off.", "The magnetic order is undecided, since the lowest states are too close to rank with confidence. One of them has a net moment of 7.0 μB per formula unit, and the values are for another. The pairs that O bridges at over 140° are Eu–O–Eu at 5.64 Å (172°) and 5.73 Å (180°).", "This is the lowest state found from 16 collinear starts. The list's distances and energies, per Eu, are from rougher runs with fewer k-points, on the structure relaxed from parallel spins. With the full k-points, and relaxed only where that promised a gain, the best other state lies 0.2 meV per Eu higher. The list leaves out further states, from +0.8 up.", "It isn't a half-metal: the majority spin has a gap of 0.07 eV, but the Fermi level lies 0.19 eV above it. r²SCAN puts europium's filled 4f states too high, which often closes a gap, and then makes its magnetic order and spin polarisation unreliable. In that functional the crystal's electrons nearly fill whole bands, so the real one may well be a semiconductor.", "Spin–orbit coupling takes the ground state's density of states at the Fermi level from 0.44 to 0.73 per eV per atom. So large a change may come from a sharp peak, and is then unreliable."]}}